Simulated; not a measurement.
{"formula": "EuAt2", "space_group": "P-3m1", "property": "band gap and magnetic moments under pressure", "method": {"name": "r²SCAN+rVV10, from cells of slightly less and more volume with the shape and atoms relaxed, at 0 K", "program": "dft", "known_error": "In our tests of r²SCAN on nine mostly stiff crystals without moments, the gap's dE/d ln V was on average 1.0 eV from the measured one and its dE/dP 7 meV per GPa, though a soft crystal's error per GPa can be many times that, and those tests say nothing of a magnet's slopes."}, "notes": ["Its molecules, chains or layers are only weakly bound to one another, so the modulus, and any slope per GPa, is rough.", "The slopes leave out spin–orbit coupling, which can change them.", "The remaining notes are on the crystal's structure and ground state.", "Nearly all the compounds of At from which the hull is built are copies of like elements' compounds, so a missing competing phase is likelier than usual.", "r²SCAN puts Eu's filled 4f levels too high, which narrows the gap of a compound of divalent Eu or closes it, and its volume can be 5% too small. Spin–orbit coupling, left out unless a result names it, is strong in At. In our r²SCAN tests it raised four astatides' formation energies by 0.2 eV per At atom, lowered KAtF₄'s by as much, and narrowed the astatides' gaps by up to 0.9 eV.", "With spin–orbit coupling a gap in r²SCAN+rVV10 is usually too narrow, so it needn't be nearer the real one than the gap without.", "r²SCAN+rVV10 can choose the wrong magnetic order, or give one to a crystal that really has none."], "caution": "The crystal's structure or ground state is in some doubt; see the notes after the results.", "values": {"gap_slope_with_pressure_meV_per_GPa": -180, "gap_slope_with_log_volume_eV": 2.35, "least_direct_gap_slope_with_log_volume_eV": 2.3, "log_moment_slope_with_log_volume": -0.01, "hydrostatic_bulk_modulus_GPa": 13.0}, "structure": {"cell": {"a": 4.7, "c": 7.25}, "sites": [["Eu", "1a", 0, 0, 0], ["At", "2d", "1/3", "2/3", 0.2664]], "relaxed_in": "r²SCAN+rVV10", "starting_structure": "a guess, made by putting other elements into another crystal's structure, with its cell estimated from like compounds, by learned potentials and a fit to DFT's volumes"}, "ground_state": {"method": "r²SCAN+rVV10", "program": "dft", "energy_above_hull_meV_per_atom": 0, "band_gap_eV": 1.03, "band_gap_with_spin_orbit_eV": 0.78, "magnetic_order": "antiferromagnetic", "kind_of_order_is_decided_in_this_method": false}, "notes_on_the_results": {"notes": ["With 2% less and more volume (steps of 0.02 in ln V), and the shape and atoms relaxed, in the same magnetic order, the pressure changes by +0.28 and −0.24 GPa, which is a bulk modulus of 13.0 GPa. Each 1% of volume changes a by 0.29% and c by 0.43%.", "The r²SCAN+rVV10 gap changes by −48 meV when squeezed and by +46 meV when stretched, so dE/d ln V is 2.35 eV and dE/dP is −180.3 meV per GPa.", "The least direct gap changes by −47 meV when squeezed and by +46 meV when stretched, so its dE/d ln V is 2.30 eV and its dE/dP is −176.9 meV per GPa.", "The integral of the spin density's size, which is 2.41 μB per atom, changes by +0.01% when squeezed and by −0.02% when stretched, so d ln m/d ln V is −0.01.", "The remaining notes are on the crystal's structure and ground state.", "The magnetic order is undecided, since the lowest states are too close to rank with confidence.", "The gap depends on the order: in r²SCAN+rVV10 and on the same k-points, another state, with a net moment of 7.0 μB per formula unit, has a gap that is 0.08 eV narrower.", "At its size, the gap in r²SCAN+rVV10 is typically 20 to 40% too narrow, by our tests, and can be under half the real one."]}, "run_times": {"this_property": ["r²SCAN+rVV10 relaxation in a fixed cell, 5 runs (6 atoms, 192 k-points, spin-polarised): from 23 s (1 step) to 36 s (3 steps) on 16 vCPUs (Intel Xeon), summing to 2.6 min.", "r²SCAN+rVV10 single point with band energies (6 atoms, 192 k-points, bands at 14 k-points, spin-polarised): 76 s on 4 vCPUs (Intel Xeon).", "r²SCAN+rVV10 single point with band energies, 2 runs (6 atoms, 192 k-points, bands at 14 k-points, spin-polarised): 8 to 13 s each on 16 vCPUs.", "Together these used 53 vCPU-minutes."]}}